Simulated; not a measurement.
{"property": "XPS core-level shifts at a defect", "host": "monoclinic HfO₂", "formula": "HfO2", "space_group": "P2_1/c", "defect": "S on a site of O next to S on a site of O", "symbol": "S_O–S_O(+2)", "charge": 2, "series": ["Core-level shifts of S in monoclinic HfO₂", "Core-level shifts of the host's atoms around a guest on a site of O next to S on a site of O in monoclinic HfO₂"], "method": "Every value is calculated by DFT, and not measured, in the plane-wave PAW program VASP 6.6.1. The cell has 144 sites, on a lattice from r²SCAN in our DFT code, with one mean-value k-point, a cutoff of 410 eV and the PAW files Hf_sv_GW, O and S_GW. The start is the lowest state of this charge in an earlier search of many sites, shapes and spins, in r²SCAN and HSE06. Its relaxation is in the meta-GGA r²SCAN, as a closed shell. That state's bonds, charges and core levels are used to choose at most three atoms, within 5.5 Å of the defect. On that structure, r²SCAN, the screened hybrid HSE06 and the GGA PBEsol give each one's binding energy as the difference of two total energies (ΔSCF), without and with a whole core hole. Its electron leaves the cell, the valence electrons relax, and the atoms and the other core electrons are held. The hole has no spin, and there is no spin–orbit coupling. Such an energy holds a constant of the PAW file, so only its shift is given, from a reference in the same supercell. Our own code aligns each cell with the perfect one by its far atoms' core levels, and takes out the potential of a charged defect's images, as Kumagai and Oba's point charges (Phys. Rev. B 89, 195205) in the crystal's calculated static permittivity. Bader charges are from critic2, with the smooth valence density summed in the whole density's basins, so they can differ from all-electron ones. The warm-ups start from neutral atoms' density, which in a charged cell draws a harmless warning from VASP's mixer (BRMIX).", "definitions": "A positive shift is to a higher binding energy. It's that between two peaks of one sample, with one Fermi level, in the limit of few defects. A defect that moves the Fermi level also moves all the peaks together, which isn't counted. A charged defect's own potential is counted, with no screening by free carriers or by a nearby defect of the other sign. The initial-state part is from the Kohn–Sham core level in the ground state, and the screening part is the rest, which is negative where the electrons screen the hole better than at the reference. The final state is the one that an SCF with a closed shell reached, and there are no satellites, widths or intensities. Few atoms lie beside a dilute defect, so a shift doesn't show that its peak could be seen. A small v is a vacancy.", "lab_check": "This method missed its lab check, whose mark was a mean miss of 25%. On 36 shifts of a host's atom with one or two known bonds changed, r²SCAN's mean miss was 0.63 eV, or 56% of the measured shifts' mean size (59% in HSE06 and 52% in PBEsol). Of the 34 that were measured at 0.3 eV or more, it gave 33 the right sign and 1 almost no shift, but it gave the smaller shift of Si–H in silicon the wrong sign. All are lines of O, C, Si, Ge or As, so no metal's line was checked, and none was measured at a lone defect in a bulk crystal. They are of the same bond at a surface, at an interface or in a film, where its strain, screening and charge differ. Our shift was too large in 13 of the 14 where our defect was charged (mostly O–H), and too small in 15 of the 22 where it was neutral. On 6 shifts between two forms of a guest, mostly in heavily doped or implanted samples, r²SCAN's mean miss was 2.55 eV (89%), with every sign right. Most of that miss is from two shifts in SiO₂ between forms of opposite charge, which it made about 2.5 times too large.", "known_error": "In our tests in r²SCAN, a cell about twice as large moved 35 shifts at 16 charged defects by a mean 0.02 eV (1.5% of their mean size) and at most 0.08, and 12 shifts at 6 neutral ones by a mean 0.04 eV (6%) and at most 0.15, at a deep defect in silicon. A cutoff of 600 eV with harder PAW files for the light elements moved 20 shifts by a mean 0.01 eV (0.7%). Like atoms' core levels in the perfect cells differ by up to 0.04 eV, and mostly by under 0.01, so a shift of under 0.1 eV means little. Searching 61 defects again, with three times the random moves, found a lower state at 7 of their 183 stable charges (4%).", "notes": ["A list of an atom's neighbours stops at twelve or fourteen, and may skip mere contacts, so more atoms can lie within its range of lengths.", "In our tests on a few gas molecules, the frozen core of this PAW file for S made S 2p shifts about 6% larger than all-electron ΔSCF's in PySCF.", "In our tests on a few gas molecules, this PAW file for Hf, with its frozen core, made Hf 4f shifts from the HfO₂ molecule's line about 0.3 eV (19%) larger than all-electron ΔSCF's in PySCF."], "lines": [{"line": "S 2p", "atom": "S1", "which": "the defect's own S", "neighbours_in_r²SCAN": "1 S at 2.07 Å, 4 Hf at 2.42 to 3.21 Å and 2 O at 2.63 to 2.67 Å", "Bader_charge_in_r²SCAN_e": -0.54, "against": "the line of S_O(0) in the same crystal", "shift_eV": {"r²SCAN": 2.66, "HSE06": 2.76, "PBEsol": 2.48}, "agreement_between_methods": "The three methods agree on the sign. They span 0.28 eV, or 11% of their mean size.", "parts_in_r²SCAN_eV": {"initial_state": 2.78, "screening": -0.12}, "alignment_and_images_included_in_r²SCAN_eV": 0.44, "reference_sites_in_r²SCAN": [{"neighbours": "5 Hf at 2.37 to 3.18 Å and 8 O at 2.68 to 3.00 Å", "Bader_charge_e": -1.11}]}, {"line": "S 2p", "atom": "S2", "which": "the defect's own S", "neighbours_in_r²SCAN": "1 S at 2.07 Å and 5 Hf at 2.42 to 3.32 Å", "Bader_charge_in_r²SCAN_e": -0.65, "against": "the line of S_O(0) in the same crystal", "shift_eV": {"r²SCAN": 2.46, "HSE06": 2.53, "PBEsol": 2.3}, "agreement_between_methods": "The three methods agree on the sign. They span 0.23 eV, or 9% of their mean size.", "parts_in_r²SCAN_eV": {"initial_state": 2.61, "screening": -0.15}, "alignment_and_images_included_in_r²SCAN_eV": 0.45, "reference_sites_in_r²SCAN": [{"neighbours": "5 Hf at 2.37 to 3.18 Å and 8 O at 2.68 to 3.00 Å", "Bader_charge_e": -1.11}]}, {"line": "Hf 4f", "atom": "Hf6", "which": "the Hf whose bonds the defect changes most, or one of several such, which is on or near a site of its own, 2.4 Å from the nearest part of the defect", "neighbours_in_r²SCAN": "6 O at 2.01 to 2.86 Å and 2 S at 2.42 to 2.49 Å", "Bader_charge_in_r²SCAN_e": 2.46, "against": "the line of Hf in the perfect crystal", "shift_eV": {"r²SCAN": 0.14, "HSE06": 0.16, "PBEsol": 0.11}, "agreement_between_methods": "The three methods agree on the sign. They span 0.05 eV, or 37% of their mean size.", "parts_in_r²SCAN_eV": {"initial_state": 0.38, "screening": -0.24}, "alignment_and_images_included_in_r²SCAN_eV": 0.52, "reference_sites_in_r²SCAN": [{"neighbours": "7 O at 2.04 to 2.25 Å", "Bader_charge_e": 2.65}]}], "structure_in_r²SCAN": {"shape": "One S lies 0.58 Å from a 3-fold site of O, with 1 S at 2.07 Å, 3 Hf at 2.42 to 2.63 Å and 6 O at 2.63 to 2.88 Å. One S lies between the sites, with 1 S at 2.07 Å, 4 Hf at 2.42 to 3.02 Å and 7 O at 2.72 to 3.03 Å. A 3-fold site of O is empty, 2.90 Å from the S and 1.12 Å from the S. Those two atoms are 2.07 Å apart. Of the host's other atoms, these have drawn together: Hf–O from 3.57 to 2.86 Å. The empty site of O is of kind 2 of 2, which has 3 Hf at 2.04 to 2.14 Å in the perfect crystal. The site of O that holds S is of kind 2 of 2, which has 3 Hf at 2.04 to 2.14 Å in the perfect crystal.", "largest_force_eV_per_Å": 0.03, "triplet_above_the_closed_shell_at_this_structure_and_k_point_eV": 2.41, "nearest_and_most_shifted_atoms": {"columns": "atom, x, y and z (Å from the defect's middle), Bader charge (e), and initial-state shift (eV; Hf 4f, O 1s and S 2p) from its own site in the perfect crystal, or for one of the defect's own atoms from its reference", "rows": ["S1 0.459 -1.573 0.064 -0.54 +2.78", "S2 -0.252 0.357 0.323 -0.65 +2.61", "Hf3 -0.890 0.509 -2.365 +2.61 +0.69", "Hf4 -1.503 2.887 0.409 +2.60 +0.69", "O5 -2.314 1.695 -1.252 -1.37 +0.61", "Hf6 2.105 0.273 -0.204 +2.46 +0.38", "Hf7 -1.707 -2.625 0.310 +2.55 +0.33", "O8 1.012 -0.246 -2.183 -1.30 +0.32", "Hf9 1.096 -2.077 2.565 +2.61 +0.61", "O10 -0.327 -4.056 -0.328 -1.28 +0.47", "O11 0.375 3.654 0.483 -1.30 +0.58", "O12 0.184 2.156 -2.907 -1.29 +0.41", "O13 -0.711 2.193 2.277 -1.28 +0.36", "O14 2.720 -0.878 1.506 -1.35 +0.56", "O15 -2.117 -1.086 -1.136 -1.34 +0.35", "O16 -0.699 -3.087 2.197 -1.30 +0.36", "O17 2.718 1.781 -1.387 -1.31 +0.74", "O18 3.298 -1.045 -1.186 -1.32 +0.57", "O19 -2.476 4.289 1.518 -1.32 +0.75"]}, "references": {"S_O(0)": "One S lies 0.70 Å from a 3-fold site of O, with 4 Hf at 2.37 to 3.05 Å and 8 O at 2.68 to 3.00 Å. The site of O that holds S is of kind 2 of 2, which has 3 Hf at 2.04 to 2.14 Å in the perfect crystal."}, "primitive_cell_Å": ["5.1136 0.0000 -0.0068", "0.0000 5.1816 0.0000", "-0.8647 0.0000 5.2237"], "supercell_matrix": [[-1, 2, -1], [1, 2, 1], [2, -1, -1]], "nearest_image_Å": 12.4}, "run_times": ["r²SCAN relaxation in VASP, with core levels and a triplet's single point, 2 runs (144 atoms): 564 to 690 s each on 16 vCPUs (AMD EPYC, Intel Xeon).", "r²SCAN relaxation of the perfect cell in VASP, with core levels and Bader charges (144 atoms): 341 s on 16 vCPUs (AMD EPYC).", "r²SCAN single point in VASP, and its Bader charges in critic2, 3 runs (144 atoms): 247 to 348 s each on 16 vCPUs (AMD EPYC, Intel Xeon).", "r²SCAN single points without a core hole and with each, in VASP, from a semilocal warm-up, 4 runs (144 atoms): 305 to 891 s each on 16 vCPUs (AMD EPYC, Intel Xeon).", "HSE06 single point without a core hole, in VASP, from a semilocal warm-up, 3 runs (144 atoms): 1,096 to 2,496 s each on 16 vCPUs (AMD EPYC, Intel Xeon).", "HSE06 single point with a core hole, in VASP, from a semilocal warm-up, 7 runs (144 atoms): 1,145 to 1,667 s each on 16 vCPUs (AMD EPYC, Intel Xeon).", "PBEsol single points without a core hole and with each, in VASP, from a semilocal warm-up, 4 runs (144 atoms): 185 to 617 s each on 16 vCPUs (AMD EPYC, Intel Xeon).", "PBEsol single point without a core hole, in VASP, from a semilocal warm-up (144 atoms): 222 s on 16 vCPUs (AMD EPYC)."]}